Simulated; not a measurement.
{"formula": "Cr2P2O7", "space_group": "C2/m", "property": "magnetic ground state among collinear orders", "method": {"name": "r²SCAN+U (U = 1 eV on Cr)", "program": "dft", "known_error": "On oxides and halides with a U in our tests, it told rightly whether a magnet has a net moment or is an antiferromagnet in 158 of 184, missed measured ordered moments by 0.3 μB on average, and gave an order to 10 of 11 that really have none. Its competing phases and elements may have used any of our builds. Put on one zero, their energies agreed within 0.13 meV per atom in nine of ten, but about one magnetic run in fifty ended in another state."}, "notes": ["The moments are spins alone, and a site's is that within a sphere whose radius is about 0.4 of its atom's shortest bond.", "In our tests on oxides, the gap in r²SCAN with a U missed measured ones by 0.5 eV on average, and was about as often too wide as too narrow."], "caution": "Some of these results are doubtful; see the notes after them.", "structure": {"cell": {"a": 7.04, "b": 8.429, "c": 4.584, "beta": 108.35}, "sites": [["Cr", "4g", 0, 0.3118, 0], ["P", "4i", 0.1986, 0, 0.4097], ["O", "2c", 0, 0, 0.5], ["O", "4i", 0.3683, 0, 0.7189], ["O", "8j", 0.2022, 0.1497, 0.2299]], "relaxed_in": "r²SCAN+U (U = 1 eV on Cr)", "starting_structure": "a calculated one from the Alexandria database"}, "values": {"magnetic_order": "antiferromagnetic", "kind_of_order_is_decided_in_this_method": true, "net_moment_μB_per_formula_unit": 0.0, "site_moments_μB": {"Cr": [3.12, -3.12]}, "list_of_orders": [{"order": "the ground state's order (spins opposed in all of the Cr–Cr pairs at 3.19 Å, none at 3.67 Å and all at 4.58 Å)", "energy_meV_per_magnetic_atom": -6.7}, {"order": "spins opposed in all of the Cr–Cr pairs at 3.19 Å, none at 3.67 Å and none at 4.58 Å", "energy_meV_per_magnetic_atom": -5.6}, {"order": "spins opposed in all of the Cr–Cr pairs at 3.19 Å, half at 3.67 Å and all at 4.58 Å", "energy_meV_per_magnetic_atom": -3.6}, {"order": "spins opposed in all of the Cr–Cr pairs at 3.19 Å, all at 3.67 Å and none at 4.58 Å", "energy_meV_per_magnetic_atom": -3.2}, {"order": "parallel spins", "energy_meV_per_magnetic_atom": 0}]}, "ground_state": {"method": "r²SCAN+U", "program": "dft", "energy_above_hull_meV_per_atom": 45}, "notes_on_the_results": {"notes": ["By their coarse meshes of k-points, the list's energies can be several meV off.", "Another structure of this formula, a measured one (COD 2100551) in space group C2/c, lies 6 meV per atom below the crystal.", "Spins are opposed in all of the Cr–Cr pairs at 3.17 Å and in none at 3.67 Å.", "This is the lowest state found from 12 collinear starts. The list's distances and energies, per Cr, are from rougher runs with fewer k-points, on the structure relaxed from parallel spins. With the two compared states relaxed and with the full k-points, this state lies 7.2 meV per Cr below parallel spins. The list leaves out further states, from −3.0 up.", "The electrons with a U may settle in several states, and this is the lowest that a search found in this cell."]}}